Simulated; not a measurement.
{"formula": "Sc2Co", "space_group": "I4/mcm", "property": "relaxed structure and ground state", "method": {"name": "BEEF-vdW", "program": "VASP 6.6.1", "in_general": "The crystal is relaxed with density functional theory in VASP, a plane-wave PAW code, using BEEF-vdW, a nonlocal van der Waals functional that was trained on molecules, solids and surfaces, with spin. DFT starts from a learned potential's guess (PET-MAD or PET-OMat) where that lies near the starting structure, and from the starting structure too where the guess goes far. A few collinear magnetic orders are tried wherever a moment survives, and the relaxation keeps the starting symmetry unless such an order lowers it. All this is at 0 K, for perfectly ordered crystals, without zero-point energy, spin–orbit coupling or a Hubbard U. VASP gives the energies, forces and stresses, and our own optimiser moves the atoms and the cell, with the stress corrected for the finite cutoff."}, "values": {"volume_Å3_per_atom": 18.66, "density_g_per_cm3": 4.41, "formation_energy_eV_per_atom": -0.243, "band_gap_eV": 0.0, "magnetic_order": "none"}, "structure": {"cell": {"a": 6.303, "c": 5.637}, "sites": [["Sc", "8h", 0.1769, 0.6769, 0], ["Co", "4a", 0, 0, 0.25]], "relaxed_in": "BEEF-vdW", "starting_structure": "a measured one from the Crystallography Open Database", "before_relaxation": {"space_group": "I4/mcm", "cell": {"a": 6.377, "c": 5.618}, "sites": [["Sc", "8h", 0.1744, 0.6744, 0], ["Co", "4a", 0, 0, 0.25]]}}, "measured": ["Measured at an unlisted temperature: a = 6.377 Å and c = 5.618 Å (Havinga et al., Journal of the Less-Common Metals 27, 169, 1972; COD 1524513). The relaxed volume is 2.0% smaller. In the measured cell, the relaxed fractional coordinates put every atom within 0.03 Å of its measured place."], "notes_on_the_results": {"notes": ["Relaxed Sc₂Co: space group I4/mcm, 6 atoms in the primitive cell, 18.66 Å³ per atom, 4.41 g/cm³", "Neighbours: Sc has 4 Co at 2.72 Å and 11 Sc at 3.11 to 3.59 Å. Co has 8 Sc at 2.72 Å and 2 Co at 2.82 Å.", "Formation energy: −0.243 eV per atom, from hcp Sc (space group P6_3/mmc, ferromagnetic in BEEF-vdW, unlike the real metal) and ferromagnetic hcp Co (space group P6_3/mmc).", "Magnetism: no moments. No lower state came from starting with parallel or opposed spins.", "Band gap (BEEF-vdW): none, so it is a metal. The density of states at the Fermi level, averaged over about 0.1 eV, is 1.21 per eV per atom."]}, "run_times": {"this_calculation": ["VASP, BEEF-vdW single point, 9 runs: from 59 s (6 atoms, 6×6×6 k-mesh, light settings) to 11 min (12 atoms, 108 k-points, spin-polarised, light settings) on 16 vCPUs (AMD EPYC), summing to 35 min.", "The learned potential PET-OMat, finite-difference Hessian to precondition DFT's relaxation, 2 runs (6 atoms): 9 to 11 s each on 4 vCPUs (AMD EPYC).", "VASP, BEEF-vdW relaxation, 2 runs (6 atoms, 3 steps): 4.0 min (192 k-points) and 6.7 min (8×8×8 k-mesh) on 16 vCPUs (AMD EPYC).", "VASP, BEEF-vdW single point with band energies (6 atoms, 8×8×8 k-mesh, bands at 106 k-points): 4.3 min on 16 vCPUs (AMD EPYC).", "Together these used 13 vCPU-hours."]}}